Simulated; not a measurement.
{"formula": "Au2GaAlSe4", "space_group": "I-4", "property": "band gap", "method": {"name": "HSE06, without phonons or spin–orbit coupling, but for the values that name the coupling", "program": "dft", "known_error": "In our tests on 27 semiconductors to which it gave under 1 eV, HSE06 missed the measured gap by 0.2 eV on average."}, "notes": ["The change that spin–orbit coupling makes to the gap is from HSE06 made self-consistent with it.", "In our tests on 16 gaps under 4 eV, HSE06 with the coupling was 0.2 eV narrower than measured on average, and it can be 1 eV narrower in an ionic crystal.", "The remaining notes are on the crystal's structure and ground state.", "The ground state's two gaps alone don't show whether spin–orbit coupling has inverted the bands."], "values": {"band_gap_eV": 0.73, "gap_type": "direct", "valence_top_at": "Γ", "conduction_bottom_at": "Γ", "least_direct_gap_eV": 0.73, "band_gap_with_spin_orbit_eV": 0.67, "least_direct_gap_with_spin_orbit_eV": 0.67}, "structure": {"cell": {"a": 5.882, "c": 11.111}, "sites": [["Au", "2a", 0, 0, 0], ["Au", "2c", 0, 0.5, 0.25], ["Ga", "2b", 0, 0, 0.5], ["Al", "2d", 0, 0.5, 0.75], ["Se", "8g", 0.223, 0.2511, 0.6258]], "relaxed_in": "r²SCAN+rVV10", "starting_structure": "a calculated one from the Open Quantum Materials Database"}, "ground_state": {"method": "r²SCAN+rVV10", "program": "dft", "energy_above_hull_meV_per_atom": 112, "band_gap_eV": 0.16, "band_gap_with_spin_orbit_eV": 0.1, "magnetic_order": "none"}, "run_times": {"this_property": ["HSE06 single point with band energies, 2 runs (8 atoms, 75 k-points): 22 s (bands at 2 k-points) and 29 s (bands at 3 k-points) on 16 vCPUs (AMD EPYC).", "HSE06+SOC single point (8 atoms, 75 k-points): 1.7 min on 16 vCPUs (AMD EPYC).", "HSE06+SOC single point with band energies (8 atoms, 75 k-points, bands at 3 k-points): 1.9 min on 32 vCPUs (AMD EPYC).", "Together these used 1.7 vCPU-hours."]}}